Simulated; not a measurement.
{"formula": "Zr6CoPd2", "space_group": "P-62m", "property": "relaxed structure and formation energy", "method": {"name": "r²SCAN", "program": "dft", "known_error": "On alloys and other crystals with few anions or none in our tests, it missed measured formation enthalpies by 0.05 eV per atom and volumes by 1.5% on average. Its competing phases and elements may have used any of our builds. Put on one zero, their energies agreed within 0.13 meV per atom in nine of ten, but about one magnetic run in fifty ended in another state."}, "notes": ["A learned potential took the relaxation's first steps, and DFT finished it. No distortion of lower symmetry was looked for, except any that an order of spins or orbitals brings, so the crystal may be unstable against one.", "The hull is built from a list of measured and predicted phases of these elements, in the same method. Most of those were relaxed by a learned potential and then loosely by DFT, which in a few left the potential's cell as it was.", "In our tests the cohesive energies of 22 transition metals missed by 0.4 eV per atom on average, and a compound carries its elements' errors in proportion.", "The states at the Fermi level are averaged over about 0.1 eV.", "A label such as Zr1 counts that element's sites, in the structure's order.", "The formation energy is relative to ω-Zr (lower in r²SCAN than its usual form), ferromagnetic fcc Co (lower in r²SCAN than its usual form) and fcc Pd (ferromagnetic in r²SCAN, unlike the real metal; the moments lower that metal by about 10 meV per Pd atom).", "Our list of phases has no other structure of this formula, so none was compared.", "r²SCAN puts the magnetic metals Cr, Fe and Co too low in energy beside many of their compounds, so one that has been made can seem unstable, most of all where that element is among its competing phases. In our tests, the formation energies of CoSb, Co₂P, Zr₂Co, HfCo₂, FeGe, FeSi and Cr₃Si lay about 0.1 to 0.2 eV per atom above measured ones, but those of Pt's alloys with Cr or Fe (CrPt₃, FePt, FePt₃ and Fe₃Pt) lay about as far below."], "values": {"formation_energy_eV_per_atom": -0.326, "energy_above_hull_meV_per_atom": 72, "cohesive_energy_eV_per_atom": 5.56, "band_gap_eV": 0.0, "states_at_fermi_level_per_eV_per_atom": 0.79, "unenhanced_sommerfeld_coefficient_mJ_per_K2_per_mol_of_atoms": 1.85, "density_g_per_cm3": 7.72, "volume_Å3_per_atom": 19.59, "magnetic_order": "none", "dimensions_of_bonding": 3, "is_polar": false, "nearest_neighbours_Å": {"Zr–Co": 2.52, "Zr–Pd": 2.9}, "neighbours": {"Zr1": "4 Pd at 2.90 Å, 1 Co at 3.18 Å and 8 Zr (2 at 3.20, 4 at 3.24 and 2 at 3.34 Å)", "Zr2": "2 Co at 2.52 Å (83° apart), 2 Pd at 3.02 Å and 10 Zr at 3.20 to 3.34 Å", "Co": "9 Zr (6 at 2.52 and 3 at 3.18 Å)", "Pd": "9 Zr (6 at 2.90 and 3 at 3.02 Å) and 2 Pd at 3.34 Å"}, "shortest_distances_of_other_pairs_Å": {"Co–Co": 3.34}, "lowest_mixture_of_other_formulas": [{"formula": "Zr2Pd", "space_group": "I4/mmm", "share_of_atoms": 0.667, "formation_energy_eV_per_atom": -0.49, "structure_is_from": "the Materials Project"}, {"formula": "ZrCo", "space_group": "Pm-3m", "share_of_atoms": 0.222, "formation_energy_eV_per_atom": -0.318, "structure_is_from": "the Materials Project"}, {"formula": "Zr", "share_of_atoms": 0.111}], "energy_above_that_mixture_meV_per_atom": 72}, "structure": {"cell": {"a": 7.808, "c": 3.339}, "sites": [["Zr", "3f", 0.4077, 0, 0], ["Zr", "3g", 0.758, 0, 0.5], ["Co", "1a", 0, 0, 0], ["Pd", "2d", "1/3", "2/3", 0.5]], "relaxed_in": "r²SCAN", "before_relaxation": {"source": "a calculated one from the Alexandria database", "space_group": "P-62m", "cell": {"a": 7.839, "c": 3.347}, "sites": [["Zr", "3f", 0.4051, 0, 0], ["Zr", "3g", 0.7558, 0, 0.5], ["Co", "1a", 0, 0, 0], ["Pd", "2d", "1/3", "2/3", 0.5]]}}, "notes_on_the_results": {"notes": ["No lower state came from starting with parallel or opposed spins."]}, "run_times": {"relaxation_and_ground_state": ["The learned potential PET-OMat, first guess at the structure, which DFT may not use (9 atoms): 7 s on 4 vCPUs (AMD EPYC).", "r²SCAN single point, 8 runs (9 atoms): from 11 s (300 k-points, light settings) to 32 s (63 k-points, spin-polarised) on 4 vCPUs (AMD EPYC), summing to 2.8 min.", "r²SCAN single point, 3 runs (18 atoms, spin-polarised, light settings): from 19 s (150 k-points) to 45 s (216 k-points) on 16 vCPUs (AMD EPYC), summing to 1.8 min.", "r²SCAN relaxation (9 atoms, 275 k-points, 4 steps): 16 s on 4 vCPUs (AMD EPYC).", "r²SCAN single point with band energies (9 atoms, 300 k-points, bands at 144 k-points): 14 s on 16 vCPUs (AMD EPYC).", "Together these used 45 vCPU-minutes."]}}